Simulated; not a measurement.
{"formula": "MgTcF6", "space_group": "P-31c", "property": "refractive index and optical absorption", "method": {"name": "r²SCAN by independent particles, moved to HSE06's gap, without excitons, local fields, phonons or spin–orbit coupling", "program": "dft", "known_error": "We have no test on magnets, and in our tests on 54 other crystals with direct gaps over 1.2 eV, it missed the refractive index measured below the gap by 3% on average."}, "notes": ["In a magnet one shift for all transitions is crude, and those within an ion's own shell, which colour many such crystals, are missing.", "The onsets share the error of HSE06's gap. In our one test on a magnet of a 4d or 5d metal HSE06's gap was about 2 eV wider than the measured one, and in 44 magnetic insulators of 3d metals it missed by 0.7 eV on average.", "The remaining notes are on the crystal's structure and ground state.", "r²SCAN can choose the wrong magnetic order, or give one to a crystal that really has none."], "caution": "The crystal's structure or ground state is in some doubt; see the notes after the results.", "structure": {"cell": {"a": 4.969, "c": 9.29}, "sites": [["Mg", "2c", "1/3", "2/3", 0.25], ["Tc", "2b", 0, 0, 0], ["F", "12i", 0.0294, 0.3307, 0.1222]], "relaxed_in": "r²SCAN", "starting_structure": "a calculated one from the Alexandria database"}, "values": {"refractive_index_at_long_wavelengths": 1.56, "electronic_permittivity": 2.44, "refractive_index_at_589_nm": 1.58, "refractive_index_at_589_nm_by_polarisation": {"across c": 1.57, "along c": 1.59}, "birefringence_at_long_wavelengths": 0.011, "birefringence_at_589_nm": 0.013, "abbe_number": 54, "onset_of_direct_absorption_at_1_per_μm_eV": 4.54, "onset_above_band_gap_eV": 0.07, "onset_of_direct_absorption_at_10_per_μm_eV": 7.26, "direct_absorption_at_589_nm_per_μm": 0, "efficiency_of_an_ideal_solar_cell_0.5_μm_thick_by_direct_absorption_percent": 0.0}, "ground_state": {"method": "r²SCAN", "program": "dft", "energy_above_hull_meV_per_atom": 10, "magnetic_order": "antiferromagnetic"}, "notes_on_the_results": {"notes": ["Every transition is moved up by 1.64 eV, which makes the least direct gap 4.48 eV, as in HSE06. That is also its band gap.", "The transition across r²SCAN's least direct gap, at L, is forbidden or nearly so: its Kane energy 2|p|²/m is under 0.01 eV. No transition at that point up to 3.0 eV higher has a mean Kane energy of 1 eV.", "Some polarisation reaches 1 per μm at 4.53 eV, and each has done so by 5.91 eV. But they don't all reach it at once until 7.20 eV. By axis, it is first reached at 5.90 eV across c and 4.53 eV along c.", "Up to 11 eV, the mean ε₂, smoothed by 0.1 eV, has peaks of 3.6 at 7.5 eV and 4.4 at 10.4 eV.", "The remaining notes are on the crystal's structure and ground state.", "The crystal lies 10 meV per atom above another structure of this formula, one built by analogy with a form of MgMnF₆, in space group R-3.", "Without a U, the gap in r²SCAN of a compound with moments on an open d shell can be several times too narrow."]}, "run_times": {"this_property": ["HSE06 single point with band energies (16 atoms, 48 k-points, bands at 2 k-points, spin-polarised): 77 s on 16 vCPUs (Intel Xeon).", "r²SCAN single point with independent-particle optics (16 atoms, 256 k-points, 122 bands, k·p interpolation between the k-points, spin-polarised): 56 s on 16 vCPUs (Intel Xeon).", "r²SCAN single point with independent-particle optics (16 atoms, 256 k-points, 1 k-point for the optics, 35 empty bands, spin-polarised): 22 s on 16 vCPUs (Intel Xeon).", "Together these used 41 vCPU-minutes."]}}